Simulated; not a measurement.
{"formula": "Ag3ScF7", "space_group": "Cm", "property": "relaxed structure and formation energy", "method": {"name": "r²SCAN", "program": "dft", "known_error": "On oxides and halides in our tests, it missed measured formation enthalpies by 0.07 eV per atom and volumes by 1% on average. Its competing phases and elements may have used one too. Put on one zero, their energies agreed within 0.13 meV per atom in nine of ten, but about one magnetic run in fifty ended in another state."}, "notes": ["DFT took every step of the relaxation. No distortion of lower symmetry was looked for, except any that an order of spins or orbitals brings, so the crystal may be unstable against one.", "The hull is built from a list of measured and predicted phases of these elements, in the same method. Most of those were relaxed by a learned potential and then loosely by DFT, which in a few left the potential's cell as it was.", "In our tests the cohesive energies of 22 transition metals missed by 0.4 eV per atom on average, and a compound carries its elements' errors in proportion.", "The states at the Fermi level are averaged over about 0.1 eV.", "A label such as Ag1 counts that element's sites, in the structure's order.", "The formation energy is relative to fcc Ag, hcp Sc (ferromagnetic in r²SCAN, unlike the real metal; the moments lower that metal by about 40 meV per Sc atom) and F₂ molecules.", "Our list of phases has no other structure of this formula, so none was compared.", "Without a U, r²SCAN can turn an insulating oxide or halide with moments into a metal.", "r²SCAN can give a metal moments that are too large, or that the real one lacks, and can choose the wrong order."], "caution": "Some of these results are doubtful; see the notes after them.", "structure": {"cell": {"a": 7.903, "b": 7.439, "c": 6.262, "beta": 122.88}, "sites": [["Ag", "2a", 0, 0, 0], ["Ag", "4b", 0.0077, 0.2651, 0.4814], ["Sc", "2a", 0.4548, 0, 0.9494], ["F", "2a", 0.1339, 0, 0.6947], ["F", "2a", 0.338, 0, 0.1931], ["F", "2a", 0.6752, 0, 0.8739], ["F", "4b", 0.1223, 0.3058, 0.2192], ["F", "4b", 0.3821, 0.2293, 0.7287]], "relaxed_in": "r²SCAN", "before_relaxation": {"source": "a calculated one from the Alexandria database", "space_group": "Cm", "cell": {"a": 8.004, "b": 7.634, "c": 6.396, "beta": 122.7}, "sites": [["Ag", "2a", 0, 0, 0], ["Ag", "4b", 0.0096, 0.266, 0.489], ["Sc", "2a", 0.4558, 0, 0.9575], ["F", "2a", 0.1397, 0, 0.7078], ["F", "2a", 0.3359, 0, 0.1983], ["F", "2a", 0.6818, 0, 0.8943], ["F", "4b", 0.1161, 0.3065, 0.2238], ["F", "4b", 0.3864, 0.2256, 0.7355]]}}, "values": {"formation_energy_eV_per_atom": -2.298, "energy_above_hull_meV_per_atom": 43, "cohesive_energy_eV_per_atom": 4.01, "band_gap_eV": 0.0, "states_at_fermi_level_per_eV_per_atom": 0.54, "unenhanced_sommerfeld_coefficient_mJ_per_K2_per_mol_of_atoms": 1.26, "density_g_per_cm3": 5.39, "volume_Å3_per_atom": 14.05, "magnetic_order": "ferromagnetic", "kind_of_order_is_decided_in_this_method": false, "net_moment_μB_per_formula_unit": 1.0, "dimensions_of_bonding": 3, "is_polar": true, "nearest_neighbours_Å": {"Sc–F": 2.04, "Ag–F": 2.24}, "neighbours": {"Ag1": "7 F at 2.24 to 2.64 Å", "Ag2": "7 F at 2.25 to 2.70 Å", "Sc": "7 F at 2.04 to 2.17 Å", "F1": "1 Sc at 2.14 Å and 3 Ag (2 at 2.29 and 1 at 2.64 Å)", "F2 and F5": "1 Sc at 2.07 to 2.17 Å and 3 Ag at 2.25 to 2.50 Å", "F3 and F4": "1 Sc at 2.04 to 2.07 Å and 3 Ag (1 at 2.24 to 2.29 and 2 at 2.56 to 2.70 Å)"}, "shortest_distances_of_other_pairs_Å": {"Ag–Ag": 3.49, "Ag–Sc": 3.58}, "lowest_mixture_of_other_formulas": [{"formula": "Ag2ScF5", "space_group": "Pnma", "share_of_atoms": 0.727, "formation_energy_eV_per_atom": -2.72, "structure_is_by_analogy": true}, {"formula": "AgF2", "space_group": "Pbca", "share_of_atoms": 0.273, "formation_energy_eV_per_atom": -1.328, "structure_is_from": "the Materials Project"}], "energy_above_that_mixture_meV_per_atom": 43, "lower_form_from_a_second_start": {"space_group": "Cm", "cell": {"a": 7.85, "b": 7.575, "c": 6.355, "beta": 125.73}, "sites": [["Ag", "2a", 0, 0, 0], ["Ag", "4b", 0.0026, 0.2535, 0.4674], ["Sc", "2a", 0.4584, 0, 0.9417], ["F", "2a", 0.1089, 0, 0.6824], ["F", "2a", 0.3685, 0, 0.1991], ["F", "2a", 0.6402, 0, 0.8131], ["F", "4b", 0.1603, 0.3131, 0.2112], ["F", "4b", 0.3556, 0.2325, 0.7329]]}}, "notes_on_the_results": {"notes": ["Through its 7 F, each Ag shares edges with 6 Ag and 3 Sc, and corners with 2 Ag and 1 Sc. Through its 7 F, Sc shares edges with 9 Ag, and corners with 3 Ag.", "Started from a learned potential's guess instead, DFT relaxes the crystal into another form, with space group Cm and 13.94 Å³ per atom, which is 4 meV per atom lower. That form is ferromagnetic, with moments of up to 0.30 μB within atomic spheres.", "Neighbours in that form: Ag1 has 7 F at 2.34 to 2.65 Å. Ag2 has 7 F at 2.22 to 2.60 Å. Sc has 7 F at 2.02 to 2.23 Å. F1 has 3 Ag (2 at 2.22 and 1 at 2.61 Å) and 1 Sc at 2.23 Å. F2, F3 and F5 have 1 Sc at 2.02 to 2.13 Å and 3 Ag at 2.26 to 2.59 Å. F4 has 1 Sc at 2.07 Å and 3 Ag (1 at 2.24, 1 at 2.60 and 1 at 2.65 Å). The shortest Ag–Ag distance is 3.53 Å and Ag–Sc 3.60 Å.", "The other values and the later notes are of the crystal, and not of that form.", "The magnetic order is undecided, since the lowest states are too close to rank with confidence.", "Its Fermi level lies about 0.1 eV below a gap of about 2.4 eV, with 1 hole between them for every 11 atoms."]}, "run_times": {"relaxation_and_ground_state": ["The learned potential PET-MAD, first guess at the structure, which DFT may not use (11 atoms): 15 s on 4 vCPUs (AMD EPYC).", "r²SCAN single point, 6 runs (11 atoms): from 12 s (120 k-points, light settings) to 30 s (128 k-points, spin-polarised, light settings) on 4 vCPUs (AMD EPYC), summing to 2.1 min.", "r²SCAN single point, 29 runs (spin-polarised): from 10 s (11 atoms, 175 k-points, light settings) to 2.2 min (22 atoms, 128 k-points) on 16 vCPUs (AMD EPYC), summing to 12 min.", "r²SCAN relaxation, 3 runs (11 atoms, spin-polarised): from 15 s (100 k-points, 6 steps) to 42 s (245 k-points, 10 steps) on 16 vCPUs (AMD EPYC), summing to 92 s.", "r²SCAN single point with band energies, 2 runs (11 atoms, 600 k-points, spin-polarised): 31 s (bands at 21 k-points) and 56 s (bands at 381 k-points) on 16 vCPUs (AMD EPYC).", "Together these used 4.2 vCPU-hours."]}}